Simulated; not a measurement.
{"formula": "FeNi", "space_group": "P4/mmm", "property": "phonon spectrum", "method": {"name": "harmonic phonons by finite displacements in r²SCAN", "program": "The DFT code for the forces and phonopy 4.13 for the interpolation, with our own scripts for the force constants and sums", "known_error": "In our tests on crystals that r²SCAN makes magnetic metals, the highest optical frequency at Γ, without any longitudinal shift, was typically 4% from the measured one and at worst 19% (12 crystals), but it gave a stable ferromagnet (hcp Co) a large imaginary mode in two programs."}, "notes": ["The force constants are from frozen waves at 10 distinct wavevectors, on a superlattice that is at least 10 Å across.", "The electrons are smeared by 0.15 eV, which weakens any anomaly that comes from the Fermi surface.", "The sums over the modes are given whether or not the crystal survives to each temperature, and leave out anharmonicity, thermal expansion, the electrons' part and the spins' part.", "The k-points can move a metal's low modes far: in our tests a denser mesh raised one by half in one metal, and made a large imaginary one real in another.", "An instability that the Fermi surface causes between the calculated wavevectors could be missed, as could a weak one to a uniform strain.", "The Debye temperature is that of a Debye spectrum with the same mean frequency, and can lie far from the usual one, which rests on the sound waves.", "The dispersion's lines are in the reciprocal axes of the conventional cell, and run from Γ up to the wave that doubles the primitive cell. A point with * is interpolated, which is least sure for the lowest branches, and can make a real mode imaginary.", "The remaining notes are on the crystal's structure and ground state.", "r²SCAN can give a metal moments that are too large, or that the real one lacks, and can choose the wrong order."], "values": {"has_imaginary_modes": false, "highest_frequency_cm-1": 316, "optical_frequencies_at_gamma_cm-1": [212, 212, 306], "frequencies_at_zone_boundary_cm-1": {"R": [133, 134, 160, 176, 302, 316], "Z": [141, 141, 170, 170, 211, 252], "X": [148, 157, 199, 227, 260, 292], "M": [199, 203, 242, 242, 312, 312], "A": [202, 218, 269, 269, 294, 294]}, "dispersion_cm-1": {"(ζ, 0, 0)": {"ζ = 0": [0, 0, 0, 212, 212, 306], "ζ = 1/8*": [37, 60, 78, 209, 215, 298], "ζ = 1/4*": [77, 117, 162, 199, 235, 278], "ζ = 3/8*": [116, 167, 181, 241, 250, 265], "ζ = 1/2": [148, 157, 199, 227, 260, 292]}, "(ζ, ζ, 0)": {"ζ = 0": [0, 0, 0, 212, 212, 306], "ζ = 1/8*": [60, 82, 111, 208, 218, 291], "ζ = 1/4": [148, 148, 209, 224, 252, 255], "ζ = 3/8*": [188, 218, 220, 235, 289, 294], "ζ = 1/2": [199, 203, 242, 242, 312, 312]}, "(0, 0, ζ)": {"ζ = 0": [0, 0, 0, 212, 212, 306], "ζ = 1/8*": [46, 46, 70, 208, 208, 301], "ζ = 1/4*": [88, 88, 134, 197, 197, 287], "ζ = 3/8*": [123, 123, 181, 181, 185, 267], "ζ = 1/2": [141, 141, 170, 170, 211, 252]}}, "density_of_states": {"bin_width_cm-1": 20, "percent_of_modes": [0, 0, 1, 1, 2, 3, 5, 8, 13, 14, 11, 8, 7, 11, 12, 3]}, "mean_frequency_cm-1": 207, "mean_frequency_by_element_cm-1": {"Fe": 208, "Ni": 206}, "debye_temperature_of_the_mean_frequency_K": 397, "widest_gap_cm-1": 0, "zero_point_energy_meV_per_atom": 38.5, "vibrational_free_energy_meV_per_atom": {"50 K": 38, "100 K": 36, "200 K": 23, "298 K": -1, "600 K": -115, "1000 K": -326}, "vibrational_entropy_J_per_K_mol_atoms": {"50 K": 1.4, "100 K": 6.9, "200 K": 18.7, "298 K": 27.4, "600 K": 44.1, "1000 K": 56.6}, "isochoric_heat_capacity_J_per_K_mol_atoms": {"50 K": 3.8, "100 K": 12.8, "200 K": 20.6, "298 K": 22.8, "600 K": 24.4, "1000 K": 24.7}, "isochoric_specific_heat_at_298_K_J_per_g_K": 0.399, "mean_on_site_force_constant_N_per_m": {"Fe": 157, "Ni": 158}, "rms_displacement_along_one_axis_at_298_K_Å": {"Fe": 0.075, "Ni": 0.072}, "rms_displacement_along_one_axis_at_0_K_Å": {"Fe": 0.041, "Ni": 0.04}, "rms_displacement_by_axis_at_298_K_Å": {"Fe": {"c": 0.071, "perpendicular to c": 0.077}, "Ni": {"c": 0.076, "perpendicular to c": 0.07}}}, "measured": ["Measured on FeNi (alloy, Fm-3m): Debye temperature 419 K (from elastic constants, from low-temperature single-crystal elastic constants)."], "structure": {"cell": {"a": 2.513, "c": 3.533}, "sites": [["Fe", "1a", 0, 0, 0], ["Ni", "1d", 0.5, 0.5, 0.5]], "relaxed_in": "r²SCAN", "starting_structure": "a measured one from the Crystallography Open Database"}, "ground_state": {"method": "r²SCAN", "program": "dft", "energy_above_hull_meV_per_atom": 0, "magnetic_order": "ferromagnetic"}, "notes_on_the_results": {"notes": ["The zone's boundary is listed only where a wave doubles the cell. The softest mode there has 68% of its kinetic energy on Fe and 32% on Ni. Fe moves furthest.", "The spectrum has no gap wider than 6 cm⁻¹.", "The forces are those of its calculated ferromagnetic order at 0 K."]}, "run_times": {"this_property": ["r²SCAN single point (2 atoms, 10,976 k-points, spin-polarised): 33 s on 4 vCPUs (Intel Xeon).", "r²SCAN single point, 16 runs (spin-polarised): from 77 s (2 atoms, 10,976 k-points) to 7.5 min (8 atoms, 2,744 k-points) on 16 vCPUs, summing to 58 min.", "phonopy, phonon spectrum and thermal properties from given force constants (2 atoms): 2 s on 4 vCPUs (AMD EPYC).", "phonopy, phonon density of states from given force constants (2 atoms): 1 s on 4 vCPUs (AMD EPYC).", "phonopy, phonon dispersion from given force constants (2 atoms): 2 s on 4 vCPUs (AMD EPYC).", "Together these used 15 vCPU-hours."]}}